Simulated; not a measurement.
{"material": "amorphous SiO₂/largely crystalline HfO₂ with an oxide layer of 75% Ba and 25% Ge", "family": "dipole layers between amorphous silica and largely crystalline hafnia", "design": {"dopant": "Ba", "codopant": "Ge", "share": 25}, "added_cations_1e14_per_cm2": {"Ba": 5.44, "Ge": 1.81}, "method": "Learned potentials made this structure. NEP89 quenched the two films, and PET-MAD relaxed them, and then, with every mass set to 25 u, melted the middle of the stack at 5000 K, held it at 3200 K for 4.5 ps, cooled it to 1400 K in 9 ps and then to 100 K, and relaxed it. r²SCAN at 500 eV (PAW, Γ point, dipole correction) then relaxed it for up to 12 steps, towards 0.12 eV/Å. Atoms tagged 0 stayed where the potentials put them, and those tagged 2 moved as one body. The undoped stacks' and crystalline oxides' values were calculated beforehand in the DFT code, with the same PAW files. A threshold shift is the vacuum step of a blank, which is the same stack with a layer of HfO₂, less this stack's.", "check_against_measurements": "This method missed its check: for six elements, differences between mean shifts were 0.32 V off, where 0.25 was allowed and predicting no change gives 0.44. That supports a large change's direction, and not its size. The other quantities are unchecked. No measured shift was compared for Ba. No measured shift was compared for Ge.", "limits": "There is no silicon channel, gate metal or fixed charge, and the layer was put at the interface by hand. The potentials have no explicit long-range electrostatics. PET-MAD's energies favour large dipoles more than r²SCAN's do, so it probably exaggerates differences between layers. The slab's free faces can set its gap. The melt's height is fixed by an assumed volume for each oxide, which the added thickness mostly repeats.", "note": "This is one small glass. Its step scatters from glass to glass by 0.6 to 1.2 V, depending on the layer, so only the mean of many is a prediction. A state's shares are as the DFT code divides it among the atoms, and another division would give other shares.", "zero_of_the_shifts": "The blank only adds HfO₂ to HfO₂, which should shift nothing, yet its vacuum step lies 0.26 ± 0.05 V from that of the stack with no layer, for an unknown cause. So the zero of these shifts is unsure by about that much, and those from the blank were mostly more negative than the measured ones.", "threshold_shift_of_all_cells_V": {"mean": -1.152, "standard_error": 0.093, "cells": 126, "mean_from_the_stack_with_no_layer": -0.889}, "r2SCAN": {"vacuum_step_hafnia_less_silica_eV": 0.405, "slab_gap_eV": 3.484, "highest_filled_state_shares": {"O": 0.95, "Si": 0.0, "Hf": 0.05, "Ba": 0.0, "Ge": 0.0}, "lowest_empty_state_shares": {"O": 0.66, "Si": 0.11, "Hf": 0.02, "Ba": 0.13, "Ge": 0.08}, "threshold_shift_V": -2.404, "largest_force_left_eV_per_angstrom": 0.105, "dopants": {"Ba": {"effective_coordination_number": 4.88, "oxygen_bond_angstrom": 2.718, "share_of_its_oxygens_on_Si": 0.57, "share_of_its_oxygens_on_Hf": 0.48}, "Ge": {"effective_coordination_number": 3.92, "oxygen_bond_angstrom": 1.768, "share_of_its_oxygens_on_Si": 0.62, "share_of_its_oxygens_on_Hf": 0.25}}, "Si_O_Si_bridges": 41, "oxygens_on_one_Si": 14, "O_O_bonds": 0}, "HSE06_on_that_structure": {"vacuum_step_hafnia_less_silica_eV": 0.346, "slab_gap_eV": 4.52}, "structure_from_the_learned_potentials": {"cell_angstrom": [10.5, 10.5, 30.0], "elements": "O O O O Si O O Si O O O Si O O Si O O Si O O O O O O O O O O Si O Si O Si O O Si O Si O O O O Si O Si O O Si O O Si Si Si O O Si O O O O O Si Si O Si Si O Si Si Si O O O O O O O O O O O Hf Hf O Hf Hf O O O O O O O O O O O O O Hf O Hf O Hf O O O Hf O O O O Hf O O O O O Hf O Hf O Hf Hf Hf Hf Hf Hf Hf Hf O O O Hf Hf O O Hf O O O Hf O Hf O Ba O O Ba O O O Ba O Ba Ge O O Ge Ba Ba O", "tags": "101111010100111100110011010010011000100010010101010101110000000101001001112111112221212111222121222222121211122211112212112111112122122222221112111111111111111111", "positions_angstrom": [[0.836, 1.813, 10.112], [8.316, 8.392, 5.649], [4.423, 5.652, 12.641], [2.284, 1.546, 12.413], [3.224, 2.589, 11.609], [2.436, 3.9, 11.207], [6.318, 6.711, 5.471], [4.467, 4.399, 13.707], [1.421, 1.264, 5.724], [6.236, 0.542, 10.571], [6.534, 1.057, 6.149], [5.37, 5.598, 6.162], [3.981, 9.671, 10.239], [4.494, 5.626, 9.998], [8.738, 8.991, 13.214], [10.006, 2.239, 12.323], [9.181, 1.003, 5.791], [1.27, 0.757, 9.021], [8.37, 8.719, 14.733], [8.723, 1.118, 10.441], [0.269, 9.429, 5.925], [5.67, 9.144, 5.957], [8.806, 5.014, 12.817], [3.009, 7.514, 9.01], [2.613, 5.385, 7.765], [6.79, 5.67, 11.333], [7.86, 4.992, 8.327], [8.038, 2.604, 7.507], [5.247, 6.157, 11.34], [3.978, 0.631, 5.925], [2.709, 4.539, 6.381], [9.223, 6.102, 10.367], [2.682, 8.736, 10.013], [3.137, 3.019, 6.678], [5.168, 0.045, 8.223], [8.206, 8.943, 8.549], [1.443, 9.734, 9.661], [0.126, 0.5, 6.308], [1.202, 4.577, 5.789], [2.591, 0.856, 8.095], [5.839, 4.23, 14.514], [9.595, 8.329, 7.971], [6.825, 8.054, 6.232], [5.307, 7.77, 11.586], [2.78, 1.459, 6.594], [4.024, 1.804, 10.327], [8.992, 4.563, 5.987], [8.321, 6.115, 11.774], [10.44, 6.802, 5.997], [7.773, 10.16, 12.484], [10.389, 5.257, 6.47], [3.663, 10.014, 14.463], [3.793, 6.082, 8.606], [8.535, 7.601, 12.362], [9.404, 3.595, 10.054], [7.699, 10.449, 10.89], [3.939, 5.173, 5.494], [8.042, 10.459, 7.984], [7.034, 8.044, 7.861], [0.086, 0.824, 7.92], [4.993, 6.322, 7.563], [9.786, 8.22, 6.355], [7.77, 4.099, 6.977], [8.051, 9.06, 10.131], [9.235, 4.966, 9.196], [4.811, 0.48, 9.78], [6.305, 4.276, 6.319], [5.329, 0.082, 6.6], [9.895, 2.216, 10.735], [7.97, 1.132, 6.872], [10.423, 5.112, 8.104], [2.534, 8.119, 11.554], [4.569, 5.313, 18.763], [1.342, 3.731, 16.477], [5.734, 7.055, 24.475], [9.847, 7.015, 20.901], [4.988, 3.589, 20.906], [4.449, 7.036, 20.814], [1.808, 10.257, 20.025], [3.976, 1.826, 19.066], [8.496, 1.804, 22.713], [1.776, 8.8, 24.102], [4.362, 0.052, 23.002], [9.217, 0.347, 17.174], [9.61, 3.554, 23.002], [5.751, 5.427, 20.361], [5.774, 5.298, 22.519], [9.684, 3.835, 20.908], [4.258, 10.281, 12.899], [6.972, 7.242, 20.275], [8.176, 7.05, 24.528], [2.924, 0.051, 24.526], [3.247, 5.302, 22.714], [0.587, 6.086, 14.906], [0.483, 7.053, 24.474], [9.966, 5.345, 18.798], [5.734, 3.551, 24.477], [0.526, 8.8, 22.517], [2.924, 3.551, 24.529], [1.776, 5.301, 24.102], [8.175, 0.051, 24.526], [7.028, 8.8, 24.103], [7.41, 1.973, 19.491], [1.776, 1.799, 24.102], [1.826, 3.668, 19.96], [0.524, 5.302, 22.515], [4.769, 0.015, 20.913], [0.568, 8.794, 20.433], [2.518, 6.416, 16.937], [3.247, 1.803, 22.713], [8.498, 8.801, 22.713], [8.496, 5.302, 22.712], [8.607, 6.878, 19.125], [4.609, 8.392, 18.526], [8.939, 3.379, 17.101], [9.657, 10.3, 20.879], [8.175, 3.553, 24.529], [5.774, 1.793, 22.52], [3.396, 6.844, 18.698], [0.524, 1.792, 22.518], [10.436, 2.064, 16.826], [10.18, 1.907, 19.033], [7.027, 1.8, 24.104], [5.615, 8.767, 20.262], [0.727, 0.827, 13.386], [0.688, 5.185, 20.425], [1.926, 1.67, 19.455], [8.795, 3.528, 19.132], [4.361, 3.552, 23.006], [5.527, 1.778, 20.307], [2.924, 7.051, 24.527], [5.775, 8.799, 22.519], [9.769, 8.714, 18.848], [9.612, 0.052, 23.0], [7.027, 5.301, 24.104], [3.247, 8.801, 22.712], [0.484, 3.553, 24.471], [4.362, 7.053, 23.003], [5.734, 0.052, 24.475], [0.483, 0.052, 24.474], [6.961, 9.843, 19.185], [8.783, 0.234, 19.132], [10.334, 1.582, 14.918], [9.612, 7.052, 23.0], [7.395, 4.964, 19.311], [6.509, 9.16, 16.574], [2.088, 10.362, 14.632], [3.792, 8.318, 14.223], [1.171, 5.637, 12.313], [4.427, 3.041, 12.728], [10.247, 9.589, 13.047], [8.117, 7.183, 17.264], [8.452, 5.405, 15.536], [3.121, 4.607, 14.627], [0.078, 8.781, 16.205], [1.811, 5.261, 15.809], [1.725, 1.348, 17.53], [4.585, 0.171, 15.574], [4.033, 8.591, 12.462], [7.3, 2.794, 12.874], [3.825, 2.489, 16.576], [1.745, 7.02, 19.858]]}, "structure_after_r2SCAN": {"cell_angstrom": [10.5, 10.5, 30.0], "elements": "O O O O Si O O Si O O O Si O O Si O O Si O O O O O O O O O O Si O Si O Si O O Si O Si O O O O Si O Si O O Si O O Si Si Si O O Si O O O O O Si Si O Si Si O Si Si Si O O O O O O O O O O O Hf Hf O Hf Hf O O O O O O O O O O O O O Hf O Hf O Hf O O O Hf O O O O Hf O O O O O Hf O Hf O Hf Hf Hf Hf Hf Hf Hf Hf O O O Hf Hf O O Hf O O O Hf O Hf O Ba O O Ba O O O Ba O Ba Ge O O Ge Ba Ba O", "tags": "101111010100111100110011010010011000100010010101010101110000000101001001112111112221212111222121222222121211122211112212112111112122122222221112111111111111111111", "positions_angstrom": [[0.854, 1.846, 10.077], [8.316, 8.392, 5.649], [4.518, 5.585, 12.627], [2.379, 1.458, 12.327], [3.301, 2.548, 11.577], [2.507, 3.862, 11.203], [6.318, 6.711, 5.471], [4.552, 4.313, 13.671], [1.421, 1.264, 5.724], [6.274, 0.498, 10.566], [6.534, 1.057, 6.149], [5.37, 5.598, 6.162], [3.997, 9.665, 10.235], [4.517, 5.591, 9.973], [8.817, 8.958, 13.188], [10.097, 2.222, 12.324], [9.181, 1.003, 5.791], [1.27, 0.757, 9.021], [8.52, 8.702, 14.718], [8.754, 1.11, 10.469], [0.269, 9.429, 5.925], [5.67, 9.144, 5.957], [8.888, 4.986, 12.806], [3.022, 7.514, 9.006], [2.613, 5.385, 7.765], [6.844, 5.612, 11.312], [7.86, 4.992, 8.327], [8.038, 2.604, 7.507], [5.301, 6.1, 11.31], [3.978, 0.631, 5.925], [2.709, 4.539, 6.381], [9.241, 6.099, 10.356], [2.694, 8.733, 10.025], [3.137, 3.019, 6.678], [5.168, 0.045, 8.223], [8.206, 8.943, 8.549], [1.455, 9.738, 9.667], [0.126, 0.5, 6.308], [1.202, 4.577, 5.789], [2.591, 0.856, 8.095], [5.916, 4.135, 14.491], [9.595, 8.329, 7.971], [6.825, 8.054, 6.232], [5.342, 7.713, 11.517], [2.78, 1.459, 6.594], [4.092, 1.807, 10.275], [8.992, 4.563, 5.987], [8.36, 6.081, 11.777], [10.44, 6.802, 5.997], [7.819, 10.126, 12.494], [10.389, 5.257, 6.47], [3.796, 9.929, 14.446], [3.793, 6.082, 8.606], [8.527, 7.57, 12.356], [9.395, 3.583, 10.044], [7.738, 10.428, 10.907], [3.939, 5.173, 5.494], [8.042, 10.459, 7.984], [7.034, 8.044, 7.861], [0.086, 0.824, 7.92], [4.993, 6.322, 7.563], [9.786, 8.22, 6.355], [7.77, 4.099, 6.977], [8.094, 9.052, 10.129], [9.235, 4.966, 9.196], [4.847, 0.458, 9.786], [6.305, 4.276, 6.319], [5.329, 0.082, 6.6], [9.925, 2.221, 10.744], [7.97, 1.132, 6.872], [10.423, 5.112, 8.104], [2.574, 8.097, 11.553], [4.88, 5.118, 18.682], [1.547, 3.561, 16.472], [6.053, 6.835, 24.43], [10.13, 6.804, 20.846], [5.292, 3.372, 20.849], [4.735, 6.814, 20.746], [2.114, 10.039, 19.984], [4.257, 1.611, 19.049], [8.816, 1.584, 22.668], [2.096, 8.581, 24.056], [4.682, -0.168, 22.957], [9.496, 0.143, 17.142], [9.93, 3.334, 22.957], [6.038, 5.203, 20.308], [6.094, 5.078, 22.474], [9.979, 3.629, 20.86], [4.392, 10.201, 12.882], [7.256, 7.015, 20.236], [8.495, 6.83, 24.482], [3.243, -0.169, 24.481], [3.567, 5.082, 22.669], [0.719, 5.943, 14.972], [0.802, 6.834, 24.428], [10.244, 5.137, 18.748], [6.053, 3.331, 24.432], [0.845, 8.58, 22.471], [3.244, 3.331, 24.484], [2.095, 5.081, 24.056], [8.494, -0.169, 24.481], [7.348, 8.58, 24.058], [7.715, 1.745, 19.491], [2.096, 1.579, 24.057], [2.121, 3.468, 19.894], [0.844, 5.082, 22.47], [5.075, -0.205, 20.868], [0.877, 8.574, 20.397], [2.753, 6.221, 16.941], [3.566, 1.583, 22.668], [8.818, 8.581, 22.667], [8.815, 5.082, 22.666], [8.898, 6.674, 19.102], [4.897, 8.197, 18.482], [9.175, 3.155, 17.082], [9.967, 10.083, 20.838], [8.494, 3.333, 24.484], [6.094, 1.573, 22.474], [3.699, 6.648, 18.693], [0.843, 1.573, 22.472], [10.698, 1.867, 16.815], [10.465, 1.701, 18.996], [7.346, 1.58, 24.058], [5.91, 8.553, 20.232], [0.845, 0.73, 13.346], [0.98, 4.977, 20.377], [2.209, 1.455, 19.426], [9.066, 3.314, 19.118], [4.681, 3.333, 22.961], [5.825, 1.556, 20.283], [3.244, 6.831, 24.482], [6.094, 8.579, 22.474], [10.073, 8.507, 18.812], [9.932, -0.168, 22.955], [7.346, 5.081, 24.059], [3.566, 8.582, 22.667], [0.803, 3.333, 24.426], [4.682, 6.833, 22.958], [6.054, -0.167, 24.43], [0.802, -0.168, 24.428], [7.262, 9.619, 19.159], [9.083, 0.012, 19.109], [10.501, 1.501, 14.873], [9.932, 6.832, 22.955], [7.675, 4.755, 19.244], [6.709, 9.028, 16.592], [2.21, 10.258, 14.554], [3.894, 8.228, 14.19], [1.224, 5.537, 12.405], [4.523, 2.977, 12.671], [10.316, 9.539, 12.918], [8.406, 7.033, 17.228], [8.641, 5.188, 15.612], [3.198, 4.494, 14.563], [0.244, 8.55, 16.194], [1.973, 5.108, 15.836], [2.012, 1.176, 17.493], [4.735, 0.068, 15.551], [4.099, 8.527, 12.437], [7.373, 2.703, 12.911], [4.077, 2.427, 16.624], [2.042, 6.805, 19.837]]}, "run_times": ["melt and quench of 2 cells with the learned potential PET-MAD, 64 runs (162 atoms): 2,371 to 5,927 s each on 4 vCPUs (AMD EPYC, Intel Xeon).", "r²SCAN relaxation, 126 runs (162 atoms): 121 to 983 s each on 16 vCPUs (AMD EPYC, Intel Xeon).", "HSE06 single point, 4 runs (162 atoms): 377 to 1,024 s each on 16 vCPUs (AMD EPYC, Intel Xeon).", "r²SCAN relaxation (162 atoms): 635 s on 16 vCPUs (AMD EPYC)."]}